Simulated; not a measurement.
{"formula": "CoBe3", "space_group": "I4/mmm", "property": "optical response and colour of a metal", "method": {"name": "r²SCAN", "program": "dft", "known_error": "In our tests on 21 metals, its reflectance near 633 nm missed the measured one by 4 percentage points in the median, but by 19 to 28 in copper, TiN and AuAl₂, and in an earlier test by 38 in VN."}, "notes": ["The spectrum is that of independent particles, without local fields or spin–orbit coupling. The free electrons' damping isn't calculated, but taken as 0.1 eV. The transitions between bands are smeared by 0.1 eV, and their lifetimes, which would smooth peaks and dips, are left out.", "A reflectance is a flat surface's at normal incidence, and the colour is that of its mirror reflection in daylight. They and ε are means over polarisations. The film is free-standing and has that mean ε, and the sunlight is AM1.5G. The sphere is far smaller than the wavelength, and a value for a range is a mean over photon energy. The dip is the lowest clear local minimum from 390 to 750 nm, and its place is only rough.", "These are the figures of the magnetic order that is given, and can change much with that order. The plasma energy and colour can be far off if the moments are false.", "The lowest plasmon is taken as the first energy at which ε₁ rises through zero with an ε₂ under 2, or under 5 if that zero is sharp. The strongest peak of energy loss can lie far higher. Over 8 eV ε₁ often grazes zero, so the plasmon can be many eV wide, and another zero could have counted. Its energy hasn't been tested against measurement.", "The remaining notes are on the crystal's structure and ground state.", "r²SCAN can give a metal moments that are too large, or that the real one lacks, and can choose the wrong order."], "structure": {"cell": {"a": 3.087, "c": 6.984}, "sites": [["Co", "2a", 0, 0, 0], ["Be", "2b", 0, 0, 0.5], ["Be", "4d", 0, 0.5, 0.25]], "relaxed_in": "r²SCAN", "starting_structure": "a calculated one from the Materials Project"}, "values": {"unscreened_plasma_energy_of_free_electrons_eV": 4.76, "least_unscreened_plasma_energy_over_polarisations_eV": 3.43, "polarisation_of_plasmon_and_onset": "across c", "lowest_plasmon_eV": 21.01, "interband_onset_eV": null, "reflectance_percent": {"450 nm": 46, "550 nm": 51, "633 nm": 53, "650 nm": 53}, "permittivity_at_633_nm": {"ε1": 5.6, "ε2": 25}, "dip_in_reflectance": {"wavelength_nm": 470, "reflectance_percent": 45}, "interband_ε2": {"0.5 eV": 4.6, "0.75 eV": 6.4, "1 eV": 17, "1.25 eV": 18, "1.5 eV": 17, "2 eV": 24, "3 eV": 16, "5 eV": 8.7}, "colour_CIELAB": {"L*": 77, "a*": 2, "b*": 5, "C*": 5}, "sunlight_absorbed_by_an_opaque_piece_percent": 47, "daylight_through_a_10_nm_film_percent": 23, "width_of_hyperbolic_range_eV": 0.19, "absorption_of_a_small_sphere_in_water_um2_per_um3": {"400 to 700 nm": 13, "700 to 1350 nm": 5.8}, "mean_interband_ε2_from_800_to_2500_nm": 13}, "ground_state": {"method": "r²SCAN", "program": "dft", "energy_above_hull_meV_per_atom": 0, "magnetic_order": "ferromagnetic"}, "notes_on_the_results": {"notes": ["The free electrons' plasma energy is 4.76 eV (5.3 across c and 3.4 along c). The plasmon is given for light polarised across c, where the crystal conducts best. That polarisation's ε₁ first rises through zero at 1.02 eV, but with an ε₂ of 19 that is too damped to count as a plasmon. The lowest zero that is sharp, or has little loss, is the plasmon at 21.01 eV.", "Up to 8 eV, the mean ε₂ of the transitions between bands has local peaks of 24 at 1.9 eV and 11 at 5.4 eV. For light polarised across c, the ε₂ of the transitions between bands is already over 1 at 0.3 eV, the lowest energy that is looked at, so no onset is given. A clear window, in which it stays under 1 just above the plasmon, is looked for only where the plasmon lies under 5 eV.", "At 633 nm, depending on the polarisation, it reflects 50% across c and 60% along c, a contrast of 9 points by the unrounded values.", "The absorption of a small sphere of it in water has no strong, clear peak between 0.5 and 5 eV, but rises to 49 μm² per μm³ by 5 eV. The sphere's plasmon needs ε₁ near −3.5 and a small ε₂.", "From 0.65 eV to 0.84 eV the crystal is hyperbolic: ε₁ is negative for one polarisation and positive for another, and in both larger in size than ε₂. The loss matters least at 0.76 eV, where ε is −23 + 12i across c and 18 + 11i along c. Its lower end is set by the positive ε₁, and just beyond it ε is 7.9 + 8.1i along c. Its upper end is set by the negative ε₁, and just beyond it ε is −11 + 12i across c."]}, "run_times": {"this_property": ["r²SCAN single point with independent-particle optics (4 atoms, 6,912 k-points, 31 bands, k·p interpolation between the k-points, spin-polarised): 98 s on 4 vCPUs (Intel Xeon)."]}}